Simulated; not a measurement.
{"formula": "RbCuRhCl6", "space_group": "C2", "property": "orbital make-up of the electronic states", "method": {"name": "r²SCAN+U+rVV10 (U = 3 eV on Cu), with Löwdin's projections of the states", "program": "our DFT code", "known_error": "In our tests on eleven compounds of Cr to Ni, VASP's U, which acts on other orbitals than our DFT code's, gave the d states 1 to 9 points more of the valence edge, in one made the lowest empty state another band's, and moved the d states' centre up by up to 0.4 eV and the anion's p down by up to 0.6 in the five where those were compared, while another choice of orbitals often changes a share by 10 to 60% of itself."}, "notes": ["Our DFT code projects the states on free atoms' orbitals, made orthogonal by Löwdin's method, and our own script averages over energy, so counts and shares are approximate.", "A shell's centre is the mean energy of the middle 80% of its filled states, over all its element's atoms, and its marks are the means around their 10% and 90% points. Its count includes its share of the bonds, so a formally empty shell has one too.", "Energies are from the valence-band top, and states are counted down to −12 eV, or −17 for Rb 4p and Cl 3p. A shell may have gaps between its marks, so its centre is a mean and needn't be a level. Weight in a distant band can pull a mark far out, and the centre too.", "The U lowers the filled states of the shell that it acts on and raises the empty ones, so these figures depend on its size.", "The shares of the highest filled and the lowest empty state are means over any states that are degenerate with them. Those within 0.3 eV can differ, since a flatter band nearby can outweigh that state.", "The rest of the states lies in shells that aren't named, such as most elements' outer s, or in no orbital, as between the atoms. Most metals' empty p shells aren't projected on, so their neighbours' counts and shares take in part of that weight.", "These states are calculated without spin–orbit coupling, which would split Rb 4p.", "The remaining notes are on the crystal's structure and ground state.", "In our tests on five chlorides and bromides, the gap in r²SCAN with a U was up to 1.5 eV too narrow.", "r²SCAN+U+rVV10 can choose the wrong magnetic order, or give one to a crystal that really has none.", "Where Cu is beyond divalent, the gap and the moments can be false: r²SCAN with a U gave both to LaCuO₃, whose films are paramagnetic metals (Wang et al., arXiv:2504.07369, 2025).", "With a U, an order of the d orbitals can distort a crystal far more than it really does."], "caution": "The crystal's structure or ground state is in some doubt; see the notes after the results.", "values": {"filled_shells": {"Rb 4p": {"electrons_per_atom": 6.0, "centre_eV": -9.57, "lower_mark_eV": -9.6, "upper_mark_eV": -9.5}, "Cu 3d": {"electrons_per_atom": 9.3, "centre_eV": -3.81, "lower_mark_eV": -5.4, "upper_mark_eV": -2.0}, "Rh 4d": {"electrons_per_atom": 7.6, "centre_eV": -2.09, "lower_mark_eV": -4.6, "upper_mark_eV": -0.1}, "Cl 3p": {"electrons_per_atom": 5.4, "centre_eV": -2.64, "lower_mark_eV": -4.7, "upper_mark_eV": -0.7}}, "shares_within_0.3_eV_of_the_valence_band_top_percent": {"Rh 4d": 52, "Cl 3p": 45, "Cu 3d": 2, "the rest": 2}, "shares_within_0.3_eV_of_the_conduction_band_bottom_percent": {"Cu 3d": 55, "Cl 3p": 38, "Rh 4d": 4, "the rest": 3}, "shares_of_the_highest_filled_state_percent": {"Rh 4d": 52, "Cl 3p": 46, "Cu 3d": 1, "the rest": 1}, "shares_of_the_lowest_empty_state_percent": {"Cu 3d": 56, "Cl 3p": 36, "Rh 4d": 4, "the rest": 4}, "other_spins_edge_below_the_valence_band_top_eV": 0.05, "other_spins_edge_above_the_conduction_band_bottom_eV": 1.29, "top_and_bottom_have_opposite_spins": false}, "structure": {"cell": {"a": 6.312, "b": 10.403, "c": 7.331, "beta": 91.95}, "sites": [["Rb", "2a", 0, 0, 0], ["Cu", "2b", 0, 0.6846, 0.5], ["Rh", "2b", 0, 0.3512, 0.5], ["Cl", "4c", 0.1324, 0.5201, 0.6859], ["Cl", "4c", 0.1582, 0.2018, 0.6983], ["Cl", "4c", 0.1893, 0.8411, 0.6646]], "relaxed_in": "r²SCAN+U+rVV10 (U = 3 eV on Cu)", "starting_structure": "a calculated one from the Alexandria database"}, "ground_state": {"method": "r²SCAN+U+rVV10", "program": "our DFT code", "energy_above_hull_meV_per_atom": 53, "magnetic_order": "ferromagnetic", "kind_of_order_is_decided_in_this_method": false}, "notes_on_the_results": {"notes": ["The highest energy at which Rb 4p holds most of the states is −9.51 eV, and the next band begins 3.55 eV above that.", "The remaining notes are on the crystal's structure and ground state.", "The crystal's relaxation began in space group P312 with 9 atoms in the primitive cell, and didn't keep that symmetry.", "The magnetic order is undecided, since the lowest states are too close to rank with confidence.", "The electrons with a U may settle in several states, and this is the lowest that a search found in this cell."]}, "run_times": {"this_property": ["Our DFT code, r²SCAN+U+rVV10 single point with density of states (9 atoms, 144 k-points, 968-point k-mesh for the density of states, spin-polarised): 2.0 min on 16 vCPUs (Intel Xeon)."]}}